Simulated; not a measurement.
{"formula": "ScPdZn", "space_group": "Cmcm", "property": "pair of antisites", "of": {"defect": "Pd and Zn on each other's sites", "charge": 0}, "method": {"name": "r²SCAN supercell, relaxed in a fixed cell", "program": "dft", "known_error": "It wasn't checked against measurement; in our tests larger cells changed it by up to 0.52 eV, and may change it by more where the two atoms aren't neighbours or leave their sites."}, "notes": ["Two nearby atoms of unlike elements, from among Pd, Sc and Zn, were exchanged in a supercell of 48 atoms that repeats every 10.0 Å, and all atoms were relaxed in the fixed cell."], "caution": "The crystal's structure or ground state is in some doubt; see the notes after the results.", "structure": {"cell": {"a": 4.286, "b": 9.104, "c": 5.243}, "sites": [["Sc", "4c", 0, 0.2929, 0.25], ["Pd", "4c", 0, 0.5961, 0.25], ["Zn", "4a", 0, 0, 0]], "relaxed_in": "r²SCAN", "starting_structure": "a calculated one from the Materials Project"}, "values": {"energy_to_exchange_two_nearby_atoms_eV": 0.74}, "ground_state": {"method": "r²SCAN", "program": "dft", "energy_above_hull_meV_per_atom": 0, "magnetic_order": "none"}, "notes_on_the_results": {"notes": ["The cheapest pair is Pd–Zn (2.66 Å), whose exchange takes 0.74 eV.", "The mean distance to the atoms that were nearest to each site goes from 2.73 to 2.74 Å with Zn on Pd's site (5 Sc, 1 Pd and 3 Zn, which end at 2.61 to 2.85 Å) and from 2.65 to 2.69 Å with Pd on Zn's site (3 Zn and 3 Pd, which end at 2.59 to 2.81 Å).", "A learned potential (PET-OMat) gave DFT its first guesses, and found no other low minimum by pushing the atoms around this pair, leaving aside any in which it goes back. Also relaxed: Sc–Zn (3.14 Å), 0.86 eV higher; Sc–Zn (2.97 Å), 0.96 eV higher. That comparison is only on the relaxation's coarser k-points. Further pairs were relaxed only with that potential, which puts Pd–Sc (2.76 Å), Pd–Sc (2.81 Å) and Pd–Sc (2.79 Å) higher, though it can misrank them.", "The remaining notes are on the crystal's structure and ground state.", "Learned potentials relaxed some other structures of this formula and put them higher, and DFT didn't calculate them, so one may still be lower."]}, "run_times": {"this_property": ["The learned potential PET-OMat, relaxations of a supercell with an antisite pair (48 atoms, 6 defect positions): 26 s on 16 vCPUs (AMD EPYC).", "r²SCAN relaxation in a fixed cell, 4 runs (48 atoms, 3×3×3 k-mesh, 4 steps): 64 s to 1.9 min each on 16 vCPUs (Intel Xeon), summing to 6.1 min.", "r²SCAN single point, 8 runs: from 80 s (6 atoms, 1,728 k-points) to 8.2 min (48 atoms, 6×6×6 k-mesh) on 16 vCPUs (Intel Xeon), summing to 27 min.", "r²SCAN single point (6 atoms, 216 k-points): 18 s on 4 vCPUs (Intel Xeon).", "Together these used 8.9 vCPU-hours.", "Its runs, timed or not, include those on the perfect crystal."]}}